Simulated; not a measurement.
{"formula": "TiPd5Al", "space_group": "P4/mmm", "property": "electric field gradients and quadrupole couplings", "method": {"name": "r²SCAN", "program": "our DFT code", "known_error": "In our tests on 74 crystals, 83 quadrupole couplings of various elements lay typically 10% from the measured ones, and within 25% four times in five, though small ones can be far off."}, "notes": ["The gradients are for atoms at rest. Vzz is the tensor's principal value of largest size. A coupling is the size of eQVzz/h, for the isotope's tabulated quadrupole moment Q (Stone, IAEA, INDC(NDS)-0833, 2021). A site's number counts its element's sites in the structure's order."], "caution": "Some of these results are doubtful; see the notes after them.", "structure": {"cell": {"a": 3.963, "c": 6.824}, "sites": [["Ti", "1a", 0, 0, 0], ["Pd", "1c", 0.5, 0.5, 0], ["Pd", "4i", 0, 0.5, 0.2782], ["Al", "1d", 0.5, 0.5, 0.5]], "relaxed_in": "r²SCAN", "starting_structure": "a calculated one from the Alexandria database"}, "values": {"sites": {"Ti": {"Vzz_1e21_V_per_m2": -1.19, "asymmetry": 0.0, "isotope": "49Ti", "quadrupole_coupling_size_MHz": 7.08, "highest_NQR_line_MHz": 1.52}, "Pd1": {"Vzz_1e21_V_per_m2": -10.9, "asymmetry": 0.0, "isotope": "105Pd", "quadrupole_coupling_size_MHz": 173, "highest_NQR_line_MHz": 52.0}, "Pd2": {"Vzz_1e21_V_per_m2": -6.15, "asymmetry": 0.04, "isotope": "105Pd", "quadrupole_coupling_size_MHz": 98.1, "highest_NQR_line_MHz": 29.4}, "Al": {"Vzz_1e21_V_per_m2": -0.41, "asymmetry": 0.0, "Vzz_axis": "along c", "isotope": "27Al", "quadrupole_coupling_size_MHz": 1.47, "highest_NQR_line_MHz": 0.441}}}, "ground_state": {"method": "r²SCAN", "program": "our DFT code", "energy_above_hull_meV_per_atom": 48, "magnetic_order": "none"}, "notes_on_the_results": {"notes": ["By Löwdin's projections, Al's p orbital along the axis of Vzz holds 0.80 electrons, and the two across it 0.74 each on average. These counts move charge from anions to cations, so they compare only between sites with like neighbours, and to about 0.03 electron. In our tests an imbalance of under 0.2 electron followed the gradient poorly.", "The gradient at Pd1 and Pd2 is what is left of large parts that cancel. In our repeats of gradients over 0.3 × 10²¹ V/m² that passed our other checks, our DFT code's and VASP's sizes differed by over a quarter at 3 of 36 sites of Pd and 12 of 55 of Pt.", "At Ti, Pd1 and Pd2, a coarser mesh of k-points may change the gradient by up to a quarter, or by 0.04 × 10²¹ V/m² where it is small."]}, "run_times": {"this_property": ["Our DFT code, r²SCAN single point with electric field gradients (7 atoms, 3,600 k-points): 17 s on 16 vCPUs (Intel Xeon).", "Our DFT code, r²SCAN single point with electric field gradients (7 atoms, 1,728 k-points): 38 s on 4 vCPUs (Intel Xeon).", "Our DFT code, r²SCAN single point (7 atoms, 810 k-points): 28 s on 4 vCPUs (Intel Xeon).", "Together these used 8.9 vCPU-minutes."]}}